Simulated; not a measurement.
{"formula": "KZnBr3·2H2O", "space_group": "P2_1/c", "property": "large polarons", "method": {"name": "r²SCAN, by Fröhlich's model and Feynman's solution of it, from the band masses, the Born charges and the vibrations at Γ", "program": "dft", "known_error": "In our tests on six simple semiconductors and halides, the electrons' coupling lay within 20% of the value that follows from measurements in five (listed by Devreese, arXiv:cond-mat/0004497) and was half of it in CuCl (whose measured phonon we took from memory), and holes, edges of d or f bands and compounds of Pb, Bi or Po weren't tested."}, "notes": ["Spin–orbit coupling is left out. Where an edge is made of the levels of Br, other than s levels, it can change that carrier's mass severalfold, and the other values change with the mass.", "Masses are in electron masses, at the polar phonons' energy from each band edge, and α is the Fröhlich coupling. The model leaves out short-range forces, which can trap a carrier whatever its α.", "The remaining notes are on the crystal's structure and ground state.", "The gap in r²SCAN is typically 20 to 30% too narrow, by our tests."], "caution": "Some of these results are doubtful; see the notes after them.", "values": {"electron_frohlich_coupling": 3.34, "electron_polaron_binding_meV": 94, "electron_polaron_mass_m_e": 0.83, "hole_frohlich_coupling": 9.29, "hole_polaron_binding_meV": null, "hole_polaron_mass_m_e": null, "mean_longitudinal_polar_phonon_meV": 27}, "structure": {"cell": {"a": 6.663, "b": 12.352, "c": 11.109, "beta": 116.49}, "sites": [["K", "4e", 0.2322, 0.1708, 0.4955], ["Zn", "4e", 0.502, 0.0743, 0.2422], ["O", "4e", 0.0777, 0.6855, 0.6813], ["O", "4e", 0.4009, 0.6879, 0.3531], ["H", "4e", -0.0018, 0.6383, 0.7149], ["H", "4e", 0.1457, 0.6373, 0.6411], ["H", "4e", 0.2739, 0.7353, 0.2936], ["H", "4e", 0.3632, 0.6584, 0.4215], ["Br", "4e", 0.1139, 0.107, 0.1698], ["Br", "4e", 0.2719, 0.6029, 0.0228], ["Br", "4e", 0.4266, 0.0996, 0.8267]], "relaxed_in": "r²SCAN", "starting_structure": "a calculated one from the Materials Project"}, "ground_state": {"method": "r²SCAN", "program": "dft", "energy_above_hull_meV_per_atom": 0, "magnetic_order": "none"}, "notes_on_the_results": {"notes": ["ε∞ is 2.71 and ε₀ is 6.68, and 1/ε∞ − 1/ε₀, as a mean over directions, is 0.217. The longitudinal polar modes that screen most lie between 13 and 69 meV. One mean stands for them only roughly.", "Electrons, at Γ: the conductivity mass is 0.40, and α uses ⟨√m⟩² = 0.40. Summed over the polar modes, α is 3.34, and with a mean phonon of 27 meV the length √(ħ/2mω) is 18.9 Å. The polaron is bound by 94.3 meV, and its mass is 0.83.", "Holes, at Γ: the conductivity mass is 3.3, and α uses ⟨√m⟩² = 3.1, over 2 bands. Summed over the polar modes, α is 9.29, and with a mean phonon of 27 meV the length √(ħ/2mω) is 6.7 Å. The polaron is bound by 329 meV, and its mass is 380. With the band's anisotropy, the coupling adds to the polaron's mass, to first order, as α = 12.17 would in a round band. The bands' mixing, which is left out, would make the polaron heavier. By direction and band, the masses run from about 0.64 to 12 or more, so one mass stands for them only roughly. The polaron's binding and mass count as no value, since so strongly coupled a carrier may well trap itself and hop, which a large polaron's model doesn't describe.", "Each band within 0.12 eV of an edge is calculated out to 0.4 Å⁻¹ from it, and interpolated smoothly between the calculated directions. The conductivity mass is from the carriers' mean squared speed in those bands, by Boltzmann's weights. Their kT is set to two fifths of the phonons' energy, so that a parabolic band's current would be carried at that energy.", "For the coupling and the range of masses, a band is taken as a parabola in each direction, which understates α and the polaron's mass where it flattens further out. Where it doesn't reach the phonons' energy, the parabola is fitted where it comes nearest to that, and is rough. In the coupling, a split-off band counts by its Boltzmann factor at 300 K, or is left out if it's over 0.04 eV away and flat in some direction. A polaron's mass is the conductivity mass times the factor that Feynman's whole solution gives for the ellipsoid that best fits its band.", "The lowest vibration at Γ, at 22 cm⁻¹, is too near zero to tell whether the crystal would distort."]}, "run_times": {"this_property": ["r²SCAN DFPT Γ-point phonons, permittivity and Born charges with their ground state (44 atoms, 12 k-points, further k-points of its own for the field's response): 3.1 min on 16 vCPUs (Intel Xeon).", "r²SCAN single point with band energies (44 atoms, 12 k-points, bands at 105 k-points): 1.7 min on 16 vCPUs (Intel Xeon).", "Together these used 77 vCPU-minutes."]}}